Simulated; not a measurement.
{"formula": "Ba2MgAu", "space_group": "Amm2", "property": "electric field gradients and quadrupole couplings", "method": {"name": "r²SCAN", "program": "dft", "known_error": "These runs use's own PAW data, which differ from the ground state's."}, "notes": ["The gradients are for atoms at rest. Vzz is the tensor's principal value of largest size. A coupling is the size of eQVzz/h, for the isotope's tabulated quadrupole moment Q (Stone, IAEA, INDC(NDS)-0833, 2021). A site's number counts its element's sites in the structure's order.", "Spin–orbit coupling is left out, which can move the gradients at and beside Au. In our tests it moved some heavy elements' by next to nothing, and Bi's in Bi₂Se₃ by over half."], "caution": "Some of these results are doubtful; see the notes after them.", "values": {"sites": {"Ba1": {"Vzz_1e21_V_per_m2": -3.53, "asymmetry": 0.93, "isotope": "137Ba", "quadrupole_coupling_size_MHz": 20.1, "highest_NQR_line_MHz": 11.4}, "Ba2": {"Vzz_1e21_V_per_m2": -3.01, "asymmetry": 0.05, "isotope": "137Ba", "quadrupole_coupling_size_MHz": 17.2, "highest_NQR_line_MHz": 8.59}, "Mg": {"Vzz_1e21_V_per_m2": 1.13, "asymmetry": 0.96, "isotope": "25Mg", "quadrupole_coupling_size_MHz": 5.43, "highest_NQR_line_MHz": 1.45}, "Au": {"Vzz_1e21_V_per_m2": 12.1, "asymmetry": 0.82, "Vzz_axis": "along b", "isotope": "197Au", "quadrupole_coupling_size_MHz": 160, "highest_NQR_line_MHz": 88.4}}}, "structure": {"cell": {"a": 4.835, "b": 5.009, "c": 12.724}, "sites": [["Ba", "2a", 0, 0, 0], ["Ba", "2b", 0.5, 0, 0.2863], ["Mg", "2a", 0, 0, 0.6962], ["Au", "2b", 0.5, 0, 0.5881]], "relaxed_in": "r²SCAN", "starting_structure": "a calculated one from the Alexandria database"}, "ground_state": {"method": "r²SCAN", "program": "dft", "energy_above_hull_meV_per_atom": 68, "magnetic_order": "none"}, "notes_on_the_results": {"notes": ["By Löwdin's projections in the DFT code, Au's d orbitals hold 9.76 electrons, and dxy + dx²−y² − (dxz + dyz)/2 − dz² is 0.00, with z along the axis of Vzz. These counts move charge from anions to cations, so they compare only between sites with like neighbours, and to about 0.03 electron. A positive imbalance makes Vzz more positive, but uneven p orbitals, which aren't counted, often outweigh it.", "The gradient at Au is less sure than the known error says. Those of linear gold(I) were 11 to 38% too small, and those of square-planar gold(III) up to 1.9 mm/s off, most of all where the measured one is near zero.", "At Ba1, Ba2 and Mg, a coarser mesh of k-points may change the gradient by up to a quarter, or by 0.04 × 10²¹ V/m² where it is small.", "Where the asymmetry is near 1, Vzz's sign and axis say little.", "The remaining notes are on the crystal's structure and ground state.", "Another structure of this formula, one from Alexandria in space group R3m, lies 25 meV per atom below the crystal."]}, "run_times": {"this_property": ["r²SCAN single point with electric field gradients (4 atoms, 6,804 k-points): 6.1 min on 4 vCPUs (Intel Xeon).", "r²SCAN single point with electric field gradients on a coarser k-mesh as a check (4 atoms, 2,600 k-points): 2.9 min on 4 vCPUs (Intel Xeon).", "r²SCAN single point (4 atoms, 1,440 k-points): 27 s on 4 vCPUs (AMD EPYC).", "Together these used 38 vCPU-minutes."]}}